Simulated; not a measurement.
{"series": "A free film of a compound in the phase tetragonal (P4₂/nmc) with (101) faces, 6 layers of cations thick, at its crystal's own lattice, with 2 × (H2O taken up) on each face of the cell", "what_changes": "the compound", "about": "These values are gathered from the members' own records, and the series may have further members that aren't given here. A pair of members is compared in the methods that have both. The methods disagree on it if two put it in opposite orders, each by more than any stated margin, and it's otherwise too close to tell if one is within that margin. Signs are counted likewise. A percentage is null where the mean size is within the margin. Agreement between methods doesn't show that they're right.", "quantities": [{"quantity": "the mean surface energy of its two faces, against free H2O at 0 K, in J/m²", "methods_and_checks": ["Single points, in VASP unless another code is named, on r²SCAN+rVV10 structures that the learned potential PET-MAD searched, at 0 K with static nuclei. One-shot HSE06 is HSE06's energy and levels on r²SCAN+rVV10's orbitals, without self-consistency. r²SCAN+rVV10's adsorption energies of water, with no vibrations, against 10 heats measured on oxides' powders: 39% off on average (our mark is 25%), and 10 are too large in size; the changes between them are 59% off (mark 50%), and 26 of 33 go the right way. This missed our marks. r²SCAN+rVV10's adsorption energies of water and ammonia, with no vibrations, against 6 from thermal desorption off single faces of TiO2 and MgO: 24% off on average (our mark is 25%), and 5 are too large in size; the changes between them are 40% off (mark 50%), and 6 of 6 go the right way. This met our marks. r²SCAN+rVV10's surface energies with water, against 7 measured on powders: 62% off on average (our mark is 25%), and 0 are too large in size; the changes between them are 92% off (mark 50%), and 13 of 17 go the right way. This missed our marks. A search with twice the effort, from another seed, found a lower form, by over 0.02 J/m², in 3 of 34 films with an ending or moved ions that keep their phase. The largest gain was 0.09 J/m², or 8% of their mean surface energy. The records give the forms so found, but a film with no such start may have missed as much."], "members": [{"member": "HfO2", "note": "A film that we count as having left this phase is 0.08 J/m² lower in r²SCAN+rVV10.", "r²SCAN+rVV10": 0.406, "r²SCAN": 0.245, "PBEsol": 0.188, "LDA": 0.137, "one-shot HSE06": 0.22}, {"member": "ZrO2", "r²SCAN+rVV10": 0.431, "r²SCAN": 0.277, "PBEsol": 0.299, "LDA": 0.321, "one-shot HSE06": 0.301}, {"member": "Hf0.5Zr0.5O2", "r²SCAN+rVV10": 0.425, "r²SCAN": 0.269, "PBEsol": 0.248, "LDA": 0.235, "one-shot HSE06": 0.264}], "agreement": {"margin": 0.02, "all methods": {"on_each_member's_sign": {"agree": 3, "disagree": 0}, "on_each_pair's_order": {"agree": 1, "disagree": 0, "too_close_to_tell": 2}}, "r²SCAN against r²SCAN+rVV10": {"on_each_member's_sign": {"agree": 3, "disagree": 0}, "on_each_pair's_order": {"agree": 1, "disagree": 0, "too_close_to_tell": 2}, "mean_difference": -0.157, "mean_absolute_difference_as_percent_of_the_mean_size": 37.3, "mean_absolute_difference_in_changes_between_members_as_percent_of_their_mean_size": null}, "PBEsol against r²SCAN+rVV10": {"on_each_member's_sign": {"agree": 3, "disagree": 0}, "on_each_pair's_order": {"agree": 1, "disagree": 0, "too_close_to_tell": 2}, "mean_difference": -0.176, "mean_absolute_difference_as_percent_of_the_mean_size": 41.8, "mean_absolute_difference_in_changes_between_members_as_percent_of_their_mean_size": null}, "LDA against r²SCAN+rVV10": {"on_each_member's_sign": {"agree": 3, "disagree": 0}, "on_each_pair's_order": {"agree": 1, "disagree": 0, "too_close_to_tell": 2}, "mean_difference": -0.19, "mean_absolute_difference_as_percent_of_the_mean_size": 45.1, "mean_absolute_difference_in_changes_between_members_as_percent_of_their_mean_size": null}, "one-shot HSE06 against r²SCAN+rVV10": {"on_each_member's_sign": {"agree": 3, "disagree": 0}, "on_each_pair's_order": {"agree": 1, "disagree": 0, "too_close_to_tell": 2}, "mean_difference": -0.159, "mean_absolute_difference_as_percent_of_the_mean_size": 37.8, "mean_absolute_difference_in_changes_between_members_as_percent_of_their_mean_size": null}}}, {"quantity": "the film's energy over the compound's usual crystal, against free H2O at 0 K, in meV per cation", "methods_and_checks": ["Single points, in VASP unless another code is named, on r²SCAN+rVV10 structures that the learned potential PET-MAD searched, at 0 K with static nuclei. One-shot HSE06 is HSE06's energy and levels on r²SCAN+rVV10's orbitals, without self-consistency. r²SCAN+rVV10's adsorption energies of water, with no vibrations, against 10 heats measured on oxides' powders: 39% off on average (our mark is 25%), and 10 are too large in size; the changes between them are 59% off (mark 50%), and 26 of 33 go the right way. This missed our marks. r²SCAN+rVV10's adsorption energies of water and ammonia, with no vibrations, against 6 from thermal desorption off single faces of TiO2 and MgO: 24% off on average (our mark is 25%), and 5 are too large in size; the changes between them are 40% off (mark 50%), and 6 of 6 go the right way. This met our marks. r²SCAN+rVV10's surface energies with water, against 7 measured on powders: 62% off on average (our mark is 25%), and 0 are too large in size; the changes between them are 92% off (mark 50%), and 13 of 17 go the right way. This missed our marks. A search with twice the effort, from another seed, found a lower form, by over 0.02 J/m², in 3 of 34 films with an ending or moved ions that keep their phase. The largest gain was 0.09 J/m², or 8% of their mean surface energy. The records give the forms so found, but a film with no such start may have missed as much."], "members": [{"member": "HfO2", "note": "A film that we count as having left this phase is 0.08 J/m² lower in r²SCAN+rVV10.", "r²SCAN+rVV10": 222.1, "r²SCAN": 204.5, "PBEsol": 178.5, "LDA": 146.5, "one-shot HSE06": 206.6}, {"member": "ZrO2", "r²SCAN+rVV10": 162.9, "r²SCAN": 145.3, "PBEsol": 149.4, "LDA": 130.7, "one-shot HSE06": 167.7}, {"member": "Hf0.5Zr0.5O2", "r²SCAN+rVV10": 194.6, "r²SCAN": 177.1, "PBEsol": 164.8, "LDA": 139.7, "one-shot HSE06": 187.8}], "agreement": {"margin": 3.0, "all methods": {"on_each_member's_sign": {"agree": 3, "disagree": 0}, "on_each_pair's_order": {"agree": 3, "disagree": 0}}, "r²SCAN against r²SCAN+rVV10": {"on_each_member's_sign": {"agree": 3, "disagree": 0}, "on_each_pair's_order": {"agree": 3, "disagree": 0}, "mean_difference": -17.6, "mean_absolute_difference_as_percent_of_the_mean_size": 9.1, "mean_absolute_difference_in_changes_between_members_as_percent_of_their_mean_size": 0.2}, "PBEsol against r²SCAN+rVV10": {"on_each_member's_sign": {"agree": 3, "disagree": 0}, "on_each_pair's_order": {"agree": 3, "disagree": 0}, "mean_difference": -29.0, "mean_absolute_difference_as_percent_of_the_mean_size": 15.0, "mean_absolute_difference_in_changes_between_members_as_percent_of_their_mean_size": 50.8}, "LDA against r²SCAN+rVV10": {"on_each_member's_sign": {"agree": 3, "disagree": 0}, "on_each_pair's_order": {"agree": 3, "disagree": 0}, "mean_difference": -54.2, "mean_absolute_difference_as_percent_of_the_mean_size": 28.1, "mean_absolute_difference_in_changes_between_members_as_percent_of_their_mean_size": 73.3}, "one-shot HSE06 against r²SCAN+rVV10": {"on_each_member's_sign": {"agree": 3, "disagree": 0}, "on_each_pair's_order": {"agree": 3, "disagree": 0}, "mean_difference": -5.83, "mean_absolute_difference_as_percent_of_the_mean_size": 4.7, "mean_absolute_difference_in_changes_between_members_as_percent_of_their_mean_size": 34.3}}}, {"quantity": "the film's gap, in eV", "methods_and_checks": ["Single points, in VASP unless another code is named, on r²SCAN+rVV10 structures that the learned potential PET-MAD searched, at 0 K with static nuclei. One-shot HSE06 is HSE06's energy and levels on r²SCAN+rVV10's orbitals, without self-consistency. The crystals' ionisation energies in HSE06, one-shot or self-consistent, against 9 from photoemission on oxides and GaN: 7% off on average (our mark is 10%), and 3 are too large in size; the changes between them are 71% off (mark 50%), and 24 of 27 go the right way. This missed our marks. A search with twice the effort, from another seed, found a lower form, by over 0.02 J/m², in 3 of 34 films with an ending or moved ions that keep their phase. The largest gain was 0.09 J/m², or 8% of their mean surface energy. The records give the forms so found, but a film with no such start may have missed as much. With hydrogen on the faces, the levels depend on which of several nearly tied arrangements is lowest. In 33 of our first 94 watered films with several forms, those within 0.1 eV of each other differed by over 0.5 eV in the vacuum's step, and by up to 1.9 eV, or 30% of an ionisation energy. One-shot gaps are wider than self-consistent ones by 10% in TiO2, 32% in CeO2, and within 5% of them in our other compounds that had both."], "members": [{"member": "HfO2", "note": "A film that we count as having left this phase is 0.08 J/m² lower in r²SCAN+rVV10.", "r²SCAN+rVV10": 4.72, "one-shot HSE06": 5.99}, {"member": "ZrO2", "r²SCAN+rVV10": 4.61, "one-shot HSE06": 5.9}, {"member": "Hf0.5Zr0.5O2", "r²SCAN+rVV10": 4.56, "one-shot HSE06": 5.84}], "agreement": {"margin": 0.05, "one-shot HSE06 against r²SCAN+rVV10": {"on_each_member's_sign": {"agree": 3, "disagree": 0}, "on_each_pair's_order": {"agree": 2, "disagree": 0, "too_close_to_tell": 1}, "mean_difference": 1.28, "mean_absolute_difference_as_percent_of_the_mean_size": 27.6, "mean_absolute_difference_in_changes_between_members_as_percent_of_their_mean_size": 12.5}}}, {"quantity": "the crystal's ionisation energy through the film's faces, as their mean, in eV", "methods_and_checks": ["Single points, in VASP unless another code is named, on r²SCAN+rVV10 structures that the learned potential PET-MAD searched, at 0 K with static nuclei. One-shot HSE06 is HSE06's energy and levels on r²SCAN+rVV10's orbitals, without self-consistency. The crystals' ionisation energies in HSE06, one-shot or self-consistent, against 9 from photoemission on oxides and GaN: 7% off on average (our mark is 10%), and 3 are too large in size; the changes between them are 71% off (mark 50%), and 24 of 27 go the right way. This missed our marks. A search with twice the effort, from another seed, found a lower form, by over 0.02 J/m², in 3 of 34 films with an ending or moved ions that keep their phase. The largest gain was 0.09 J/m², or 8% of their mean surface energy. The records give the forms so found, but a film with no such start may have missed as much. With hydrogen on the faces, the levels depend on which of several nearly tied arrangements is lowest. In 33 of our first 94 watered films with several forms, those within 0.1 eV of each other differed by over 0.5 eV in the vacuum's step, and by up to 1.9 eV, or 30% of an ionisation energy. One-shot gaps are wider than self-consistent ones by 10% in TiO2, 32% in CeO2, and within 5% of them in our other compounds that had both."], "members": [{"member": "HfO2", "note": "A film that we count as having left this phase is 0.08 J/m² lower in r²SCAN+rVV10.", "r²SCAN+rVV10": 7.47, "one-shot HSE06": 8.17}, {"member": "ZrO2", "r²SCAN+rVV10": 6.98, "one-shot HSE06": 7.69}, {"member": "Hf0.5Zr0.5O2", "r²SCAN+rVV10": 7.16, "one-shot HSE06": 7.86}], "agreement": {"margin": 0.05, "one-shot HSE06 against r²SCAN+rVV10": {"on_each_member's_sign": {"agree": 3, "disagree": 0}, "on_each_pair's_order": {"agree": 3, "disagree": 0}, "mean_difference": 0.703, "mean_absolute_difference_as_percent_of_the_mean_size": 9.8, "mean_absolute_difference_in_changes_between_members_as_percent_of_their_mean_size": 2.0}}}, {"quantity": "the energy of the change from the bare film, against free H2O at 0 K, in eV for each (H2O taken up)", "methods_and_checks": ["Single points, in VASP unless another code is named, on r²SCAN+rVV10 structures that the learned potential PET-MAD searched, at 0 K with static nuclei. One-shot HSE06 is HSE06's energy and levels on r²SCAN+rVV10's orbitals, without self-consistency. r²SCAN+rVV10's adsorption energies of water, with no vibrations, against 10 heats measured on oxides' powders: 39% off on average (our mark is 25%), and 10 are too large in size; the changes between them are 59% off (mark 50%), and 26 of 33 go the right way. This missed our marks. r²SCAN+rVV10's adsorption energies of water and ammonia, with no vibrations, against 6 from thermal desorption off single faces of TiO2 and MgO: 24% off on average (our mark is 25%), and 5 are too large in size; the changes between them are 40% off (mark 50%), and 6 of 6 go the right way. This met our marks. r²SCAN+rVV10's surface energies with water, against 7 measured on powders: 62% off on average (our mark is 25%), and 0 are too large in size; the changes between them are 92% off (mark 50%), and 13 of 17 go the right way. This missed our marks. A search with twice the effort, from another seed, found a lower form, by over 0.02 J/m², in 3 of 34 films with an ending or moved ions that keep their phase. The largest gain was 0.09 J/m², or 8% of their mean surface energy. The records give the forms so found, but a film with no such start may have missed as much."], "members": [{"member": "HfO2", "note": "A film that we count as having left this phase is 0.08 J/m² lower in r²SCAN+rVV10.", "r²SCAN+rVV10": -1.608, "r²SCAN": -1.497, "PBEsol": -1.471, "LDA": -1.865, "one-shot HSE06": -1.369}, {"member": "ZrO2", "r²SCAN+rVV10": -1.464, "r²SCAN": -1.367, "PBEsol": -1.267, "LDA": -1.548, "one-shot HSE06": -1.222}, {"member": "Hf0.5Zr0.5O2", "r²SCAN+rVV10": -1.524, "r²SCAN": -1.419, "PBEsol": -1.363, "LDA": -1.7, "one-shot HSE06": -1.284}], "agreement": {"margin": 0.03, "all methods": {"on_each_member's_sign": {"agree": 3, "disagree": 0}, "on_each_pair's_order": {"agree": 3, "disagree": 0}}, "r²SCAN against r²SCAN+rVV10": {"on_each_member's_sign": {"agree": 3, "disagree": 0}, "on_each_pair's_order": {"agree": 3, "disagree": 0}, "mean_difference": 0.104, "mean_absolute_difference_as_percent_of_the_mean_size": 6.8, "mean_absolute_difference_in_changes_between_members_as_percent_of_their_mean_size": 9.7}, "PBEsol against r²SCAN+rVV10": {"on_each_member's_sign": {"agree": 3, "disagree": 0}, "on_each_pair's_order": {"agree": 3, "disagree": 0}, "mean_difference": 0.165, "mean_absolute_difference_as_percent_of_the_mean_size": 10.8, "mean_absolute_difference_in_changes_between_members_as_percent_of_their_mean_size": 41.7}, "LDA against r²SCAN+rVV10": {"on_each_member's_sign": {"agree": 3, "disagree": 0}, "on_each_pair's_order": {"agree": 3, "disagree": 0}, "mean_difference": -0.172, "mean_absolute_difference_as_percent_of_the_mean_size": 11.2, "mean_absolute_difference_in_changes_between_members_as_percent_of_their_mean_size": 120.1}, "one-shot HSE06 against r²SCAN+rVV10": {"on_each_member's_sign": {"agree": 3, "disagree": 0}, "on_each_pair's_order": {"agree": 3, "disagree": 0}, "mean_difference": 0.24, "mean_absolute_difference_as_percent_of_the_mean_size": 15.7, "mean_absolute_difference_in_changes_between_members_as_percent_of_their_mean_size": 2.1}}}, {"quantity": "the mean surface stress, in N/m", "methods_and_checks": ["Single points, in VASP unless another code is named, on r²SCAN+rVV10 structures that the learned potential PET-MAD searched, at 0 K with static nuclei. One-shot HSE06 is HSE06's energy and levels on r²SCAN+rVV10's orbitals, without self-consistency. It hasn't been checked against measurements. A search with twice the effort, from another seed, found a lower form, by over 0.02 J/m², in 3 of 34 films with an ending or moved ions that keep their phase. The largest gain was 0.09 J/m², or 8% of their mean surface energy. The records give the forms so found, but a film with no such start may have missed as much."], "members": [{"member": "HfO2", "note": "A film that we count as having left this phase is 0.08 J/m² lower in r²SCAN+rVV10.", "r²SCAN+rVV10": -0.63}, {"member": "ZrO2", "r²SCAN+rVV10": 3.2}, {"member": "Hf0.5Zr0.5O2", "r²SCAN+rVV10": 1.61}]}]}